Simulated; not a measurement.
{"property": "adsorption energy", "adsorbate": "CO", "adsorbate_name": "carbon monoxide", "adsorbate_formula": "CO", "surface": "bare tetragonal SrTiO₃(001), TiO₂-ended", "series": ["Adsorption of CO on bare TiO₂ and SrTiO₃, changing the form and face"], "definition": "The energy of the slab with one adsorbate, less those of the relaxed clean slab and the free adsorbate, so that a negative one means binding. It has no zero-point, thermal or spin–orbit term.", "method": "Plane-wave PAW DFT, with a dipole correction and Gaussian smearing of 0.01 eV, extrapolated to none. r²SCAN+rVV10 relaxed the slabs at a cutoff of 570 eV with a shifted 2×2 mesh. rev-vdW-DF2, RPBE-D3 and HSE06-D3 are self-consistent single points on those structures, at 510 eV. D3 is the dftd3 library's, with zero damping for RPBE and Becke–Johnson damping for HSE06. The free adsorbate is in a box, at Γ. The DFT code's cutoffs are the middle of a smooth edge, and its single points have its search for lower electronic states. Its runs with the adsorbate are spin-polarised, with a free moment. This state may have a partly filled band, so it and the clean slab also had single points with a shifted 4×4 mesh. Those move its energy in r²SCAN+rVV10 only by 0.02 eV (2% of the first value), and the first mesh's values are kept.", "slab": "The slab was cut from the bulk crystal, with 5 planes, of which the lowest 2 are held. Its back is bare and relaxed. Its cell has 24 Ti, 64 O and 16 Sr, and one adsorbate on one side, which is 0.83 per nm².", "search": "The learned potential PET-MAD with D3 proposed poses from 80 starts and 24 further moves. DFT took a few steps in 5 trials, and went on to relax 2. The search was for the whole molecule, and didn't look for its reactions, whose products may lie much lower. Starts were put in contact, so a barrier may lie between the gas and a structure here.", "known_errors": "Against 25 measured energies of small molecules on bare MgO, TiO₂ and ZnO, r²SCAN+rVV10 passed our check. It missed them by 0.12 eV on average (20% of their mean), always binding too strongly, and changes between like cases by 0.08 eV (23%). The other methods' errors in the energies were 9% in rev-vdW-DF2, 17% in RPBE-D3, 24% in HSE06-D3 and 19% in ωB97M-V. In 76 adsorptions of molecules on silicon and, less often, its oxide and nitride, mostly weak ones, the mean differences from our values corrected to CCSD(T) were 8% (0.05 eV) for r²SCAN+rVV10, 10% for rev-vdW-DF2, 12% for ωB97M-V, 15% for RPBE-D3 and 17% for HSE06-D3. In 70 random cases, two searches that were at least as thorough as this one differed by over 0.05 eV in five (by up to 1.2 eV, or about 50%), and in a sixth only one of them found a minimum with the molecule whole. So a lower structure is missed in a few per cent or more. In 25 cases, 1.3 to 2 times the area moved the energy by 0.02 eV on average (1%), and 0.19 at most. In 27 cases on nine crystalline faces, a slab half as thick again moved it by 0.01 eV on average (1%) and 0.08 at most, but on rutile TiO₂(110) the thickness moved it by up to 0.3 eV (12%).", "notes": ["This structure is in effect a carbonate, with two of the surface's O.", "This slab is the plain cut of the crystal's low-temperature form, and leaves out any reconstruction of the real face."], "doubts": ["Some of these results are doubtful; see the notes after them."], "adsorption_energy_eV": {"r²SCAN+rVV10": -0.99, "rev-vdW-DF2": -1.01, "RPBE-D3": -0.78, "HSE06-D3": -0.8}, "agreement": "The 4 functionals agree on the sign. They span 0.23 eV, or 23% of r²SCAN+rVV10's value.", "in_r²SCAN+rVV10": {"geometry": {"about": "A bond here is a distance within 0.4 Å of the sum of two covalent radii, or 0.3 Å with H.", "binding": "Its O is bonded to 1 Ti of the surface; its C is bonded to 2 O of the surface. Within the slab 3 Ti–O and 4 Sr–O bonds opened and 2 Ti–O and 2 Sr–O bonds formed.", "bonds_to_the_surface": {"adsorbate O to surface Ti (which had bonds to 5 O)": {"ang": [2.04], "bond_index_ICOBI": [0.48]}, "adsorbate C to surface O (which had bonds to 2 Sr and 2 Ti)": {"ang": [1.25], "bond_index_ICOBI": [1.41]}, "adsorbate C to surface O (which had bonds to 4 Sr and 2 Ti)": {"ang": [1.34], "bond_index_ICOBI": [1.07]}}, "height_of_its_lowest_C_over_the_outermost_O_and_Ti_ang": 1.27, "its_most_changed_bonds_free_and_adsorbed_ang": {"C–O": [[1.126, 1.278]]}, "largest_move_in_the_slab_but_for_H_ang": {"O": 2.64}, "shortest_distance_to_its_periodic_images_ang": 10.15}, "parts_of_the_energy_eV": {"straining_the_slab": 6.68, "straining_the_adsorbate": 1.0, "joining_the_two_in_those_shapes": -8.67}, "rVV10's_term_within_the_whole_eV": -0.1, "bader_charges_e": {"net_on_the_adsorbate's_atoms": 1.11, "at_its_closest_bonds_before_and_after": {"adsorbate O": [-1.21, -1.24], "surface Ti (which had bonds to 5 O)": [2.29, 2.22], "surface O (which had bonds to 2 Sr and 2 Ti)": [-1.25, -1.23], "adsorbate C": [1.21, 2.34]}}, "dipole_of_the_free_adsorbate_debye": 0.18, "shift_of_the_vacuum_level_on_adsorption_eV": 0.17, "moments_muB": {"free_adsorbate": 0.0, "clean_slab": 0.0, "slab_with_the_adsorbate": 2.0, "of_which_on_the_adsorbate_by_hirshfeld": 0.0, "largest_on_an_atom_of_the_slab": {"Ti": 0.17}}, "vibrations": {"about": "Harmonic and unscaled. The slab is fixed but for atoms bonded to the adsorbate (unless 6.5 or more times as heavy as their partner), so some modes are partly the slab's. The zero-point change is with all of it fixed. The adsorbed list has only modes with over 12% of their kinetic energy on the adsorbate. Modes against the surface are rough, and those under 100 cm⁻¹ aren't listed.", "free_per_cm": [2196], "adsorbed_per_cm": [1639, 1334, 1046, 821, 741, 713, 380, 334, 258, 241, 192, 106], "change_of_zero_point_energy_on_adsorption_eV": 0.16}, "other_relaxed_structures": [{"binding": "Its C is bonded to 2 O of the surface. Within the slab 2 Sr–O bonds opened.", "closest_bonds": ["adsorbate C to surface O (which had bonds to 2 Sr and 2 Ti), 1.36 Å", "adsorbate C to surface O (which had bonds to 2 Sr and 2 Ti), 1.36 Å"], "energy_from_the_same_zero_eV": -0.64}], "structure": {"about": "In Å, from the slab's nearest atom, with z along the outward normal.", "cell_ang": [[11.005, 0.0, 0.0], [0.0, 11.005, 0.0], [0.0, 0.0, 25.0]], "adsorbate": ["C 0.75 -0.82 -0.57", "O 1.51 -1.72 -0.07"], "nearest_atoms_of_the_slab": ["O 0.00 0.00 0.00", "O 0.80 -0.76 -1.91", "Ti 2.55 -2.03 -1.79", "Ti -0.78 0.83 -1.80", "O -1.95 -0.60 -1.91", "O 3.64 -0.67 -1.94", "O 3.59 -3.47 -1.66", "O 0.81 2.18 -1.82", "O 2.11 -2.25 -3.60", "O -1.60 -3.35 -1.69", "Sr -0.62 -2.02 -3.76", "O -0.57 0.79 -3.70", "Sr 2.14 0.74 -3.73", "Ti 2.17 -2.08 -5.69", "Sr 5.02 -2.05 -3.81"]}}, "orbital_levels_from_the_vacuum_eV": {"about": "A thin slab's edges differ from a thick crystal's, and may be those of either face. An empty level within 1.2 eV of the vacuum is left out.", "r²SCAN+rVV10": {"clean_slab_over_the_whole_zone": {"highest_filled": -5.5, "lowest_empty": -3.78}, "free_adsorbate": {"highest_filled": -9.43, "lowest_empty": -1.61}, "clean_slab_on_the_mesh": {"highest_filled": -5.65, "lowest_empty": -3.76}, "with_the_adsorbate_on_the_mesh": {"highest_filled": -4.07, "lowest_empty": -3.95, "shares_of_those_on_the_adsorbate": [0.0, 0.0]}}, "HSE06": {"clean_slab_over_the_whole_zone": {"highest_filled": -6.16, "lowest_empty": -3.3}, "free_adsorbate": {"highest_filled": -10.32}, "clean_slab_on_the_mesh": {"highest_filled": -6.31, "lowest_empty": -3.28}, "with_the_adsorbate_on_the_mesh": {"highest_filled": -3.85, "lowest_empty": -3.6, "shares_of_those_on_the_adsorbate": [0.0, 0.0]}}}, "notes_on_the_results": {"doubts": ["In rev-vdW-DF2 and RPBE, the slab with the adsorbate ended with another spin than that in which it was relaxed.", "With the adsorbate the slab has little or no gap in r²SCAN+rVV10, so the energy may depend more than usual on the cell, the mesh and the functional."]}, "runs_below": "They are those on the slab with its adsorbate, and any that ran out of memory. The references' had like inputs, and are left out with their warnings. The first steps were stopped after six on purpose, which the DFT code can call a failure.", "run_times": ["search for poses with the learned potential PET-MAD-S 1.6.0 and D3 (106 atoms): 699 s on 16 vCPUs (Intel Xeon).", "r²SCAN+rVV10 first steps from several poses in the DFT code, 2 runs (106 atoms): 216 to 814 s each on 8 vCPUs (Intel Xeon).", "r²SCAN+rVV10 relaxation, 3 runs (106 atoms): 189 to 298 s each on 8 vCPUs (AMD EPYC, Intel Xeon).", "r²SCAN+rVV10 forces at displaced structures, for vibrations, in the DFT code (106 atoms): 3,242 s on 8 vCPUs (Intel Xeon).", "r²SCAN+rVV10 single point, 4 runs (106 atoms): 440 to 1,025 s each on 16 vCPUs (AMD EPYC, Intel Xeon).", "rev-vdW-DF2 and RPBE single points (106 atoms): 550 s on 16 vCPUs (AMD EPYC).", "run in the DFT code that needed more memory: 3,369 s on 16 vCPUs (Intel Xeon).", "HSE06 single point (106 atoms): 3,260 s on 32 vCPUs (AMD EPYC).", "run in the DFT code that needed more memory, 3 runs: 724 to 843 s each on 8 vCPUs (AMD EPYC, Intel Xeon).", "r²SCAN+rVV10 forces at displaced structures, for vibrations, in the DFT code (106 atoms): 3,603 s on 16 vCPUs (Intel Xeon).", "r²SCAN+rVV10 single point (106 atoms): 1,123 s on 32 vCPUs (Intel Xeon)."]}